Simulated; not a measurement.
{"formula": "YScO2S", "space_group": "P4mm", "property": "effective masses", "method": {"name": "r²SCAN without spin–orbit coupling or phonons, as the bare bands' conductivity masses, averaged over each edge's carriers at 300 K", "program": "The DFT code and BoltzTraP2 26.3.1", "known_error": "In our tests against HSE06 with spin–orbit coupling, r²SCAN's mean masses were 8% off for the electrons of 12 semiconductors and 13% off for the holes of nine, which were mostly too light."}, "notes": ["A carrier's mass is the harmonic mean over directions.", "The distance to the next band is the least at one k-point, among the states within 0.1 eV of the edge.", "The remaining notes are on the crystal's structure and ground state.", "The gap in r²SCAN is typically 20 to 30% too narrow, by our tests."], "values": {"electron_mass_mₑ": 0.92, "electron_masses_by_direction_mₑ": {"in the ab plane": 1.0, "along c": 0.78}, "electron_density_of_states_mass_mₑ": 1.5, "effective_density_of_conduction_states_at_300_K_per_cm3": 4.4e+19, "conduction_bottom_at": "R", "distance_to_the_next_conduction_band_eV": 1.52, "hole_mass_mₑ": 1.2, "hole_masses_by_direction_mₑ": {"in the ab plane": 0.88, "along c": 3.2}, "hole_density_of_states_mass_mₑ": 3.8, "effective_density_of_valence_states_at_300_K_per_cm3": 1.8e+20, "valence_top_at": "Z", "distance_to_the_next_valence_band_eV": 0.0}, "structure": {"cell": {"a": 3.82, "c": 5.832}, "sites": [["Y", "1a", 0, 0, 0], ["Sc", "1b", 0.5, 0.5, 0.3408], ["O", "2c", 0.5, 0, 0.2156], ["S", "1b", 0.5, 0.5, 0.7695]], "relaxed_in": "r²SCAN", "starting_structure": "a calculated one from the Open Quantum Materials Database"}, "ground_state": {"method": "r²SCAN", "program": "dft", "energy_above_hull_meV_per_atom": 38, "magnetic_order": "none"}, "notes_on_the_results": {"notes": ["Two bands meet at the valence top."]}, "run_times": {"this_property": ["r²SCAN single point with band energies, 6 runs (5 atoms, 100 k-points): from 9 s (bands at 75 k-points) to 16 s (bands at 269 k-points) on 4 vCPUs (AMD EPYC), summing to 77 s.", "BoltzTraP2, band interpolation and Boltzmann transport (5 atoms, 4 bands, 798 irreducible k-points): 45 s on 4 vCPUs (AMD EPYC).", "Together these used 8.1 vCPU-minutes."]}}